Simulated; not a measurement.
{"material": "amorphous Zr₀.₉Ga₀.₁O₁.₉₅ on Si", "family": "amorphous insulators on silicon, germanium and other cubic channels", "design": {"channel": "Si", "host": "Zr", "guest": "Ga", "share": 0.1, "nitrogen": 0}, "what": "one cell of amorphous Zr₀.₉Ga₀.₁O₁.₉₅", "formula": "Ga4Zr31O68", "method": "Quenched from the melt with the learned potential PET-MAD, which also gave the vibrations, and relaxed with its cell in r²SCAN (our DFT code). The gap with vibrations is from one snapshot, so its difference from the gap at rest is noisy. A gap is at Γ. It passes over one filled level for every 20 anions, and up to as many empty ones that are spread over fewer than ten atoms. The optical permittivity is from r²SCAN in VASP.", "check_against_measurements": {"summary": "This method failed its check, against internal photoemission from one group on 12 channels and photoemission from seven groups on silicon. Between channels, a change in the insulator's conduction edge over the channel's valence edge was 0.68 eV off (root mean square), where 0.5 was allowed and predicting no change gives 0.70. A change of insulator was 0.69 eV off for electrons, against 0.64, and 0.87 for holes, against 0.92. Without silica, both were about twice as far off as predicting no change. Against internal photoemission, the conduction edges of insulators other than silica lay 0.5 eV too low on silicon, on average, and 0.5 eV too high on germanium. Barriers for holes were 0.7 eV too high on average, and Al₂O₃'s and HfO₂'s on silicon 0.9 to 2.3 eV too high. Nine of the alloy channels weren't compared, SiGe among them. The channel's gap, which the barrier for electrons subtracts, is unchecked, as are the density, the permittivity and the bonds.", "properties": {}}, "caveats": ["By our own rule, a cell is partly crystallised if its cations' strongest Bragg peak is over half a perfect crystal's. Glassy ones have 0.15 to 0.4 of it, and some lie between.", "The hybrid's gaps of these glasses can miss those of real films by about 2 eV either way. Silica's is 9.9 eV against a measured 8.9 (Afanas'ev and Stesmans, 2000)."], "quench_ps": 13.8, "partly_crystallised": false, "density_g_cm3": 4.983, "optical_permittivity_zz": 4.202, "gap_ev": {"r2scan": 4.306, "hse06": 5.391, "dielectric_dependent_pbe0": 6.044, "dielectric_dependent_pbe0_with_vibrations": 5.747}, "cations": {"Ga": {"anions_around": 4.5, "median_bond_angstrom": 1.867}, "Zr": {"anions_around": 6.258, "median_bond_angstrom": 2.115}}, "largest_force_left_ev_angstrom": 0.022, "structure_from_learned_potential": {"lattice_angstrom": [[11.244, 0.0, 0.0], [0.0, 11.244, 0.0], [0.0, 0.0, 11.244]], "sites_fractional": [["Ga", 0.0124, 0.2246, 0.6472], ["Zr", 0.15, 0.1782, 0.9145], ["O", 0.9914, 0.9386, 0.1524], ["O", 0.5699, 0.8387, 0.1158], ["O", 0.5478, 0.72, 0.3076], ["O", 0.9149, 0.0797, 0.6555], ["O", 0.6684, 0.8457, 0.8257], ["Zr", 0.8224, 0.192, 0.9957], ["O", 0.3775, 0.0099, 0.6945], ["O", 0.8558, 0.9582, 0.3766], ["Ga", 0.6071, 0.3511, 0.1916], ["O", 0.4429, 0.4261, 0.0175], ["Zr", 0.1142, 0.2315, 0.3942], ["O", 0.0503, 0.3778, 0.2961], ["Zr", 0.9212, 0.4227, 0.8007], ["Zr", 0.486, 0.7616, 0.4803], ["Zr", 0.8945, 0.073, 0.2426], ["O", 0.894, 0.8683, 0.8501], ["O", 0.2718, 0.3352, 0.4126], ["O", 0.6342, 0.6569, 0.965], ["Zr", 0.9845, 0.9998, 0.5074], ["O", 0.1119, 0.1318, 0.5491], ["Zr", 0.2453, 0.8972, 0.7016], ["O", 0.7295, 0.4181, 0.8148], ["O", 0.7935, 0.7294, 0.3038], ["Zr", 0.9929, 0.5381, 0.3636], ["O", 0.2781, 0.5795, 0.8658], ["O", 0.22, 0.8357, 0.268], ["O", 0.0642, 0.5278, 0.7294], ["O", 0.516, 0.001, 0.9543], ["O", 0.6378, 0.5124, 0.142], ["Ga", 0.1531, 0.4728, 0.6026], ["O", 0.5204, 0.5286, 0.7996], ["Zr", 0.1862, 0.7568, 0.4351], ["O", 0.9755, 0.0929, 0.9501], ["Zr", 0.9597, 0.7544, 0.1771], ["Zr", 0.4013, 0.7984, 0.2197], ["O", 0.2707, 0.514, 0.2242], ["O", 0.3136, 0.4946, 0.6038], ["O", 0.6619, 0.3817, 0.5726], ["O", 0.0689, 0.0506, 0.3316], ["Zr", 0.6045, 0.4596, 0.9562], ["Zr", 0.5691, 0.0361, 0.1487], ["O", 0.7054, 0.1658, 0.5161], ["O", 0.3471, 0.6839, 0.3751], ["O", 0.0626, 0.2861, 0.7912], ["Zr", 0.4049, 0.231, 0.3317], ["O", 0.401, 0.7873, 0.8071], ["O", 0.6137, 0.0183, 0.3149], ["O", 0.8137, 0.7493, 0.0728], ["O", 0.3879, 0.9743, 0.1856], ["O", 0.4781, 0.4019, 0.3163], ["Zr", 0.3108, 0.5327, 0.0512], ["O", 0.1859, 0.0166, 0.0286], ["Zr", 0.6927, 0.2295, 0.6904], ["Zr", 0.1963, 0.0038, 0.2018], ["O", 0.9622, 0.5651, 0.188], ["O", 0.8667, 0.3145, 0.6584], ["O", 0.061, 0.7554, 0.0251], ["Zr", 0.788, 0.9646, 0.7294], ["O", 0.3203, 0.1872, 0.8795], ["O", 0.023, 0.7299, 0.3553], ["Zr", 0.5255, 0.8184, 0.9279], ["O", 0.6261, 0.0428, 0.6798], ["O", 0.7219, 0.3093, 0.2944], ["O", 0.774, 0.6392, 0.7188], ["O", 0.1498, 0.574, 0.462], ["O", 0.5226, 0.6233, 0.5914], ["Zr", 0.3397, 0.4951, 0.3824], ["Zr", 0.3799, 0.6167, 0.7216], ["Zr", 0.7947, 0.7161, 0.8819], ["O", 0.0678, 0.3522, 0.5387], ["O", 0.1304, 0.512, 0.0198], ["O", 0.7681, 0.1317, 0.8336], ["O", 0.2496, 0.1599, 0.2763], ["O", 0.853, 0.4916, 0.4483], ["O", 0.1424, 0.0153, 0.7997], ["O", 0.8647, 0.8698, 0.5847], ["O", 0.1511, 0.2804, 0.0591], ["O", 0.9289, 0.2236, 0.1538], ["O", 0.3825, 0.7012, 0.0716], ["Zr", 0.0515, 0.9251, 0.9347], ["Zr", 0.5729, 0.0333, 0.4898], ["Ga", 0.7869, 0.8231, 0.4402], ["Zr", 0.1013, 0.6328, 0.8843], ["O", 0.5429, 0.2574, 0.7751], ["O", 0.6738, 0.3075, 0.0336], ["O", 0.4232, 0.9172, 0.4436], ["O", 0.9234, 0.1897, 0.4079], ["O", 0.1291, 0.8882, 0.547], ["O", 0.5108, 0.2062, 0.1825], ["Zr", 0.6703, 0.6879, 0.1721], ["Zr", 0.7919, 0.3169, 0.4475], ["O", 0.6413, 0.8493, 0.5082], ["O", 0.7524, 0.0661, 0.1143], ["Zr", 0.0252, 0.3876, 0.1131], ["O", 0.922, 0.5858, 0.8967], ["Zr", 0.4583, 0.1087, 0.8154], ["Zr", 0.6518, 0.5247, 0.6732], ["O", 0.1426, 0.792, 0.8139], ["O", 0.9144, 0.3535, 0.9661], ["O", 0.3091, 0.747, 0.5941], ["O", 0.4571, 0.1644, 0.4782]]}, "structure_after_r2scan": {"lattice_angstrom": [[11.303, -0.036, 0.145], [-0.036, 11.251, -0.373], [0.145, -0.373, 11.008]], "sites_fractional": [["Ga", 0.0135, 0.2154, 0.6506], ["Zr", 0.1565, 0.1805, 0.9126], ["O", 0.9966, 0.9476, 0.1365], ["O", 0.5693, 0.8415, 0.1228], ["O", 0.5523, 0.717, 0.3087], ["O", 0.9187, 0.0711, 0.6496], ["O", 0.6712, 0.8505, 0.8322], ["Zr", 0.8327, 0.1973, 0.0024], ["O", 0.396, 0.0008, 0.6926], ["O", 0.867, 0.9269, 0.3482], ["Ga", 0.6063, 0.3522, 0.193], ["O", 0.4337, 0.4224, 0.0072], ["Zr", 0.0987, 0.2349, 0.3881], ["O", 0.0176, 0.3929, 0.3151], ["Zr", 0.9257, 0.4232, 0.8102], ["Zr", 0.4858, 0.757, 0.4839], ["Zr", 0.8908, 0.0727, 0.2419], ["O", 0.8956, 0.8737, 0.8484], ["O", 0.2607, 0.3329, 0.4083], ["O", 0.6373, 0.6609, 0.9668], ["Zr", 0.9936, 0.9833, 0.4981], ["O", 0.1082, 0.1283, 0.5368], ["Zr", 0.2546, 0.8966, 0.7046], ["O", 0.7389, 0.4268, 0.808], ["O", 0.7959, 0.6953, 0.3181], ["Zr", 0.9591, 0.5639, 0.3754], ["O", 0.28, 0.5789, 0.8613], ["O", 0.2203, 0.8347, 0.2675], ["O", 0.0615, 0.5271, 0.7301], ["O", 0.5142, 0.9985, 0.9603], ["O", 0.6324, 0.5061, 0.1319], ["Ga", 0.1463, 0.4757, 0.5932], ["O", 0.528, 0.527, 0.7872], ["Zr", 0.1898, 0.7528, 0.4326], ["O", 0.9836, 0.0982, 0.9468], ["Zr", 0.9573, 0.7698, 0.1877], ["Zr", 0.4077, 0.812, 0.2341], ["O", 0.2499, 0.4992, 0.2185], ["O", 0.3064, 0.5005, 0.5878], ["O", 0.6568, 0.3686, 0.5795], ["O", 0.0652, 0.0457, 0.3284], ["Zr", 0.5958, 0.4324, 0.9393], ["Zr", 0.5783, 0.0349, 0.148], ["O", 0.7014, 0.1629, 0.5147], ["O", 0.3483, 0.6755, 0.367], ["O", 0.0633, 0.285, 0.7969], ["Zr", 0.3923, 0.2227, 0.3225], ["O", 0.4088, 0.7803, 0.806], ["O", 0.624, 0.0157, 0.317], ["O", 0.8118, 0.7603, 0.0877], ["O", 0.3881, 0.9863, 0.1947], ["O", 0.469, 0.3973, 0.3104], ["Zr", 0.3064, 0.5339, 0.0486], ["O", 0.1947, 0.0191, 0.0205], ["Zr", 0.6995, 0.2328, 0.698], ["Zr", 0.1968, 0.9997, 0.1955], ["O", 0.9671, 0.5781, 0.193], ["O", 0.8697, 0.306, 0.6603], ["O", 0.0587, 0.7608, 0.0283], ["Zr", 0.7886, 0.9644, 0.7329], ["O", 0.3267, 0.1861, 0.8699], ["O", 0.0201, 0.7473, 0.3682], ["Zr", 0.5275, 0.8112, 0.9328], ["O", 0.6258, 0.0541, 0.6878], ["O", 0.7215, 0.3226, 0.2975], ["O", 0.7808, 0.6497, 0.719], ["O", 0.1279, 0.5792, 0.4627], ["O", 0.5323, 0.6174, 0.5807], ["Zr", 0.3289, 0.4901, 0.3742], ["Zr", 0.3867, 0.6098, 0.7178], ["Zr", 0.7979, 0.7219, 0.887], ["O", 0.0651, 0.3441, 0.5451], ["O", 0.1266, 0.5172, 0.0142], ["O", 0.778, 0.1331, 0.8354], ["O", 0.2339, 0.1658, 0.2608], ["O", 0.8322, 0.5009, 0.4835], ["O", 0.146, 0.017, 0.7921], ["O", 0.8616, 0.8676, 0.5765], ["O", 0.1564, 0.2927, 0.0593], ["O", 0.939, 0.2214, 0.1597], ["O", 0.3839, 0.6981, 0.0811], ["Zr", 0.0527, 0.9284, 0.9346], ["Zr", 0.5674, 0.038, 0.4912], ["Ga", 0.779, 0.8197, 0.4371], ["Zr", 0.1036, 0.6368, 0.8865], ["O", 0.5586, 0.2676, 0.8121], ["O", 0.6747, 0.2992, 0.0313], ["O", 0.4215, 0.9033, 0.4218], ["O", 0.9117, 0.1815, 0.4045], ["O", 0.139, 0.8885, 0.5513], ["O", 0.516, 0.2028, 0.1821], ["Zr", 0.668, 0.6791, 0.169], ["Zr", 0.792, 0.3186, 0.4518], ["O", 0.6353, 0.8572, 0.5132], ["O", 0.7566, 0.0694, 0.1109], ["Zr", 0.0309, 0.3997, 0.1244], ["O", 0.9219, 0.5927, 0.9006], ["Zr", 0.472, 0.1058, 0.8237], ["Zr", 0.6663, 0.5313, 0.6582], ["O", 0.152, 0.7938, 0.8167], ["O", 0.9138, 0.3643, 0.981], ["O", 0.3173, 0.7449, 0.59], ["O", 0.4444, 0.1573, 0.4676]]}, "run_times": ["r²SCAN and HSE06 on the channel's crystal in our DFT code (8 atoms): 26 s on 16 vCPUs (Intel Xeon).", "melt, quench and vibrations of the glass with PET-MAD, 6 runs (103 atoms): 2,707 to 3,228 s each on 4 vCPUs (AMD EPYC).", "r²SCAN relaxation of the glass in our DFT code, 6 runs (103 atoms): 132 to 308 s each on 16 vCPUs (AMD EPYC).", "levels of the glass in our DFT code, once with HSE06 and twice with dielectric-dependent PBE0, 6 runs (103 atoms): 269 to 403 s each on 16 vCPUs (AMD EPYC, Intel Xeon).", "melt and quench of the insulator on the channel with PET-MAD, 10 runs (216 atoms): 821 to 1,651 s each on 16 vCPUs (AMD EPYC).", "r²SCAN relaxation of the stack in our DFT code, 10 runs (216 atoms): 132 to 381 s each on 16 vCPUs (AMD EPYC, Intel Xeon)."]}